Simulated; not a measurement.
{"formula": "K2Pd3PtSe6", "space_group": "R-3m", "property": "refractive index and optical absorption", "method": {"name": "r²SCAN+rVV10 by independent particles, moved to HSE06's gap, without excitons, local fields, phonons or spin–orbit coupling", "program": "dft", "known_error": "In our tests on 54 crystals with direct gaps over 1.2 eV, it missed the refractive index measured below the gap by 3% on average, while Abbe numbers were about a quarter too high, and absorption near the edge was often only half the measured."}, "notes": ["If p, d or f levels of Pt form a band edge, spin–orbit coupling mixes them, which can brighten a weak or forbidden transition, though not one that parity forbids.", "The onsets share the error of HSE06's gap. In our tests on nine compounds of Pd, Pt or Ir without moments, none an oxide, fluoride or chloride, HSE06 missed the measured gap by 0.3 eV on average, either way.", "Coordinates of k are in the reciprocal axes of the conventional cell.", "The remaining notes are on the crystal's structure and ground state.", "The gap in r²SCAN+rVV10 is typically 20 to 30% too narrow, by our tests.", "With spin–orbit coupling a gap in r²SCAN+rVV10 is usually too narrow, so it needn't be nearer the real one than the gap without."], "caution": "Some of these results are doubtful; see the notes after them.", "values": {"refractive_index_at_long_wavelengths": 3.07, "electronic_permittivity": 9.4, "refractive_index_at_589_nm": 4.44, "refractive_index_at_589_nm_by_polarisation": {"across c": 4.82, "along c": 3.57}, "birefringence_at_long_wavelengths": 0.61, "birefringence_at_589_nm": 1.252, "abbe_number": null, "onset_of_direct_absorption_at_1_per_μm_eV": 1.9, "onset_above_band_gap_eV": 0.19, "onset_of_direct_absorption_at_10_per_μm_eV": 2.08, "direct_absorption_at_589_nm_per_μm": 12, "efficiency_of_an_ideal_solar_cell_0.5_μm_thick_by_direct_absorption_percent": 22.9}, "structure": {"cell": {"a": 7.302, "c": 19.274}, "sites": [["K", "6c", 0, 0, 0.2997], ["Pd", "9d", 0.5, 0, 0.5], ["Pt", "3b", 0, 0, 0.5], ["Se", "18h", 0.1633, 0.8367, 0.0993]], "relaxed_in": "r²SCAN+rVV10", "starting_structure": "a calculated one from the Open Quantum Materials Database"}, "ground_state": {"method": "r²SCAN+rVV10", "program": "dft", "energy_above_hull_meV_per_atom": 0, "magnetic_order": "none"}, "notes_on_the_results": {"notes": ["Every transition is moved up by 0.55 eV, which makes the least direct gap 1.71 eV, as in HSE06. That is also its band gap.", "The transition across r²SCAN+rVV10's least direct gap, at the zone-boundary point k = (0, 0.5, 1), is forbidden or nearly so: its Kane energy 2|p|²/m is under 0.01 eV. The first transition at that point whose mean Kane energy is 1 eV or more lies 0.37 eV higher.", "The polarisations' onsets lie close together: their spread, from where one reaches 1 per μm to where all do, is 0.03 eV.", "Up to 9 eV, the mean ε₂, smoothed by 0.1 eV, has peaks of 16 at 2.6 eV and 6.3 at 6.8 eV.", "Light of 589 nm lies above the direct gap, so the index there is the real part of a complex one, which we haven't tested and which can change fast with the wavelength. The mean index rises by 0.0073 from 656 to 486 nm, for an Abbe number of 470.9, which doesn't count, since the crystal absorbs at or near those wavelengths.", "Sunlight (AM1.5G) offers 22.2 mA/cm² above the band gap of 1.71 eV, of which a film 500 nm thick on a mirror, with no reflection at its front, absorbs 17.7. With only the radiative loss of a perfect absorber with that gap, a film's efficiency would be 22.9%.", "Spin–orbit coupling, which is left out, narrows the least direct gap by 0.12 eV, and may move the onsets by as much."]}, "run_times": {"this_property": ["HSE06 single point with band energies (12 atoms, 4×4×4 k-mesh, bands at 1 k-point): 32 s on 16 vCPUs (Intel Xeon).", "r²SCAN+rVV10 single point with independent-particle optics (12 atoms, 4×4×4 k-mesh, 168 bands, k·p interpolation between the k-points): 79 s on 4 vCPUs (Intel Xeon).", "r²SCAN+rVV10 single point with independent-particle optics (12 atoms, 4×4×4 k-mesh, 1 k-point for the optics, 39 empty bands): 40 s on 4 vCPUs (Intel Xeon).", "Together these used 16 vCPU-minutes."]}}